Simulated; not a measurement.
{"formula": "FeSbS", "space_group": "P2_1/c", "property": "point defect", "of": {"defect": "interstitial H"}, "method": {"name": "r²SCAN supercell at one k-point, searched from several starting structures in PBEsol, corrected for its size, and set against HSE06's band edges", "program": "VASP 6.6.1, with our DFT code for the band edges and the permittivity, and pydefect 0.10.1 for the correction", "known_error": "Hydrogen's levels were 0.07 eV from measured ones on average in eight semiconductors; formation energies were 0.5 eV off for Schottky and Frenkel pairs, nearly all in halides, and a like calculation of neutral oxygen vacancies was 0.8 eV off."}, "notes": ["Charges from +1 to −1 were calculated, in a supercell of 72 atoms whose images lie 11.2 Å apart. There, at one mean-value k-point, away from Γ, VASP relaxed 14 defect structures with PBEsol, and then, with r²SCAN, the best at each charge that the defect held. A relaxation stops, often at its first step in the second functional, once it is predicted to gain under 4 meV more in the first or 8 meV in the second, and that gain is counted. One that runs out of steps may have up to 50 meV left. The size correction (after Kumagai and Oba) uses a static permittivity of 33 to 35 by axis.", "This method can miss carriers that trap themselves on low-spin Co in its oxides, so it may miss one on Fe here, and a shallow level may in truth be deep.", "H₂ is taken as no richer than at 1000 K and 1 bar, and all else is at 0 K. Steam and hydrogen's other gaseous compounds are counted only as solids at 0 K, so in a crystal that hydrogen reduces easily the true formation energy is higher.", "Only its likeliest places were calculated, so a lower one may have been missed. Only the nearest neighbours are listed, so longer bonds may be left out. HSE06 may make the gap of a non-magnetic compound of Fe far too wide, as it does pyrite's by over 1 eV, so levels may lie nearer one edge or both than is given. The edges' error also passes into the formation energies of charged states, and of those with a shallow or localised carrier."], "caution": "The crystal's structure or ground state is in some doubt; see the notes after the results.", "values": {"host_band_gap_eV": 1.31, "stable_charges": [1, 0], "transition_levels": [{"charges": "+1/0", "above_valence_band_eV": 1.27, "below_conduction_band_eV": 0.04, "kind": "shallow donor"}], "formation_energy_with_fermi_level_at_valence_band_top_eV": {"+1": 0.82, "0": 2.09, "-1": 3.59}, "formation_energy_with_fermi_level_in_mid_gap_eV": 1.48, "growth_for_these_energies": {"favours_the_defect": "most", "chemical_potentials_from_elements_at_0_K_eV": {"H": -0.71}, "in_equilibrium_with": ["H₂ gas at 1000 K and 1 bar"]}}, "structure": {"cell": {"a": 6.018, "b": 5.908, "c": 5.996, "beta": 112.19}, "sites": [["Fe", "4e", 0.1986, 0.0169, 0.1972], ["Sb", "4e", 0.3527, 0.6319, 0.1305], ["S", "4e", 0.1415, 0.137, 0.8288]], "relaxed_in": "r²SCAN", "starting_structure": "a measured one from the Crystallography Open Database"}, "ground_state": {"method": "r²SCAN", "program": "our DFT code", "energy_above_hull_meV_per_atom": 114, "magnetic_order": "none"}, "notes_on_the_results": {"notes": ["Aligned by the mean electrostatic potential, HSE06's valence-band top lies 0.38 eV below r²SCAN's, and its conduction-band bottom 0.11 eV above r²SCAN's, whose gap is 0.83 eV with the supercell's settings. These values leave out spin–orbit coupling, which hardly changes the ground state's gap. Unless it is said below, a deep level stays put while those edges move, so its depth changes by that edge's shift.", "The level (+1/0) is shallow: no deeper state of its electron was found by a search that began in PBEsol, and a hydrogen-like model with a calculated band mass of 3.7 free-electron masses binds it by roughly 0.044 eV. No negative state was found to be stable in the gap (though the crossing (+1/−1) lies only 0.07 eV inside the conduction band).", "At a charge of +1, it has 1 Fe at 1.51 Å.", "At a charge of −1 it or the atoms near it can rearrange, but the best such structure that was found misses being stable by 0.19 eV where it comes nearest: it has 2 Sb at 1.77 to 1.93 Å.", "The remaining notes are on the crystal's structure and ground state.", "Without spin–orbit coupling, a narrow gap in r²SCAN of a compound of Sb, Te, Hg or Tl can be too wide as well as too narrow."]}, "run_times": {"this_property": ["Our DFT code, r²SCAN single point (12 atoms, 48 k-points): 9 s on 4 vCPUs (AMD EPYC).", "Our DFT code, HSE06 single point with band energies (12 atoms, 80 k-points, bands at 4 k-points): 2.6 min on 16 vCPUs (AMD EPYC).", "Our DFT code, HSE06 single point (12 atoms, 80 k-points): 82 s on 16 vCPUs (AMD EPYC).", "Our DFT code, r²SCAN single point with band energies (12 atoms, 96 k-points, bands at 4 k-points): 12 s on 4 vCPUs (AMD EPYC).", "Our DFT code, r²SCAN DFPT Γ-point phonons, permittivity and Born charges with their ground state (12 atoms, 120 k-points, further k-points of its own for the field's response): 58 s on 16 vCPUs (AMD EPYC).", "pydefect, finite-size charge corrections, 14 runs: 2 to 4 s each on 4 vCPUs (AMD EPYC), summing to 46 s.", "Its runs, timed or not, include those on the perfect crystal, and any on an element, but not those behind its hull of competing phases."]}}